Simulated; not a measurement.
{"formula": "Ce2H2I3Cl", "space_group": "P3m1", "property": "electric field gradients and quadrupole couplings", "method": {"name": "r²SCAN+rVV10", "program": "dft", "known_error": "In our tests on 74 crystals, none a known magnet or with a U, 83 quadrupole couplings lay typically 10% from the measured ones, but small ones can be far off, and in four salts with nearly degenerate d orbitals Fe's Mössbauer splittings were mostly 1.6 to 3 times too large."}, "notes": ["The gradients are for atoms at rest. Vzz is the tensor's principal value of largest size. A coupling is the size of eQVzz/h, for the isotope's tabulated quadrupole moment Q (Stone, IAEA, INDC(NDS)-0833, 2021). A site's number counts its element's sites in the structure's order.", "Spin–orbit coupling is left out, which can move the gradients at and beside Ce and I. In our tests it moved some heavy elements' by next to nothing, and Bi's in Bi₂Se₃ by over half.", "The gradients are those of the magnetic state, whose order, uneven filling of the orbitals or slight distortion can give a site a gradient or an asymmetry that the structure's symmetry forbids. Where it makes a site's atoms differ, the largest is given. An NQR line leaves out the hyperfine field of that order, which would split it.", "Our tests had no ²H.", "The remaining notes are on the crystal's structure and ground state.", "r²SCAN leaves the 4f electron of trivalent Ce at the Fermi level, which can make an insulator a metal. A partly filled 4f shell has several states in r²SCAN, and a calculation can end in one that is up to 0.1 eV per atom above the lowest.", "Beside the open 4f shell of trivalent Ce, Eu or Yb, the gap in r²SCAN+rVV10 usually opens at the 4f levels, and was 4 to 8 times too narrow in our tests on five oxides.", "r²SCAN+rVV10 can choose the wrong magnetic order, or give one to a crystal that really has none."], "caution": "The crystal's structure or ground state is in some doubt; see the notes after the results.", "values": {"sites": {"Ce1": {"Vzz_1e21_V_per_m2": null}, "Ce2": {"Vzz_1e21_V_per_m2": null}, "H1": {"Vzz_1e21_V_per_m2": -0.35, "asymmetry": 0.02, "isotope": "2H", "quadrupole_coupling_size_MHz": 0.025, "highest_NQR_line_MHz": 0.018}, "H2": {"Vzz_1e21_V_per_m2": -0.36, "asymmetry": 0.0, "isotope": "2H", "quadrupole_coupling_size_MHz": 0.025, "highest_NQR_line_MHz": 0.019}, "I1": {"Vzz_1e21_V_per_m2": 7.51, "asymmetry": 0.03, "isotope": "127I", "quadrupole_coupling_size_MHz": 125, "highest_NQR_line_MHz": 37.5}, "I2": {"Vzz_1e21_V_per_m2": 7.72, "asymmetry": 0.03, "isotope": "127I", "quadrupole_coupling_size_MHz": 128, "highest_NQR_line_MHz": 38.5}, "I3": {"Vzz_1e21_V_per_m2": 6.08, "asymmetry": 0.05, "isotope": "127I", "quadrupole_coupling_size_MHz": 101, "highest_NQR_line_MHz": 30.3}, "Cl": {"Vzz_1e21_V_per_m2": -0.57, "asymmetry": 0.08, "Vzz_axis": "at 43° to its shortest bond (to Ce)", "isotope": "35Cl", "quadrupole_coupling_size_MHz": 1.14, "highest_NQR_line_MHz": 0.569}}}, "structure": {"cell": {"a": 4.118, "c": 14.827}, "sites": [["Ce", "1a", 0, 0, 0], ["Ce", "1a", 0, 0, 0.4726], ["H", "1b", "1/3", "2/3", 0.4763], ["H", "1c", "2/3", "1/3", 1], ["I", "1b", "1/3", "2/3", 0.1471], ["I", "1b", "1/3", "2/3", 0.8529], ["I", "1c", "2/3", "1/3", 0.6209], ["Cl", "1c", "2/3", "1/3", 0.3591]], "relaxed_in": "r²SCAN+rVV10", "starting_structure": "a calculated one from the Open Quantum Materials Database"}, "ground_state": {"method": "r²SCAN+rVV10", "program": "dft", "energy_above_hull_meV_per_atom": 5, "magnetic_order": "antiferromagnetic", "kind_of_order_is_decided_in_this_method": false}, "notes_on_the_results": {"notes": ["In 10²¹ V/m², Vzz comes out as +6.3 (asymmetry 0.10) at Ce1 and +9.59 (asymmetry 0.05) at Ce2. That isn't given as a value, since the f shell may be partly filled, and this calculation can't be relied on for which of its orbitals are filled.", "By Löwdin's projections, Cl's p orbital along the axis of Vzz holds 1.81 electrons, and the two across it 1.80 each on average. These counts move charge from anions to cations, so they compare only between sites with like neighbours, and to about 0.03 electron. In our tests an imbalance of under 0.2 electron followed the gradient poorly.", "The remaining notes are on the crystal's structure and ground state.", "The magnetic order is undecided, since the states that were compared may fill their orbitals differently.", "In its magnetic order, a distortion strains the crystal by up to 0.3% and shifts atoms by up to 0.01 Å, which is averaged out in the structure that is given."]}, "run_times": {"this_property": ["r²SCAN+rVV10 single point with electric field gradients (16 atoms, 144 k-points, spin-polarised): 4.2 min on 16 vCPUs (Intel Xeon).", "r²SCAN+rVV10 single point (16 atoms, 144 k-points, spin-polarised): 6.3 min on 16 vCPUs (Intel Xeon).", "Together these used 2.8 vCPU-hours."]}}